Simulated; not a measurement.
{"material": "amorphous Si₇₀Al₁₅Sr₁₅ oxide", "nominal_atomic_percent": {"Al": 5.41, "O": 63.96, "Si": 25.23, "Sr": 5.41}, "how_its_cells_were_made": "The learned potential PET-MAD-S 1.6 cooled 6 melts of about 99 atoms (starting temperature 3900 to 4500 K) at 85 to 99 K/ps, with its pressure corrected to DFT's, to 45% of their starting temperature, and then to 300 K in a few ps. VASP, in r²SCAN+rVV10 without spin, then relaxed each glass's atoms and volume at 0 K. Springs kept the hot anions from pairing. So fast a quench leaves more disorder than a real glass has, and the composition may really crystallise or unmix.", "cell": "Number 1 of 6. One cell's values scatter about the glass's.", "atoms_in_the_cell": {"Al": 6, "O": 64, "Si": 25, "Sr": 5}, "structure": {"method": "A learned potential's quench, last relaxed in r²SCAN+rVV10 by our DFT code.", "cubic_cell_side_angstrom": 11.215, "positions_angstrom": {"Al": [[4.45, 0.69, 10.48], [5.35, 4.39, 4.07], [2.42, 3.41, 3.86], [6.23, 8.19, 10.55], [5.97, 3.51, 1.37], [3.15, 6.28, 2.9]], "O": [[4.59, 7.19, 3.47], [10.18, 2.43, 4.58], [0.4, 7.85, 8.5], [10.4, 3.69, 10.47], [5.96, 8.77, 1.0], [2.61, 9.0, 8.01], [8.85, 10.58, 8.26], [4.41, 10.37, 2.38], [7.89, 1.28, 4.22], [10.35, 9.46, 10.08], [9.31, 7.26, 3.0], [2.59, 6.33, 1.26], [8.91, 0.18, 10.78], [11.13, 1.39, 0.36], [6.3, 3.69, 8.03], [8.97, 1.31, 1.87], [6.2, 4.73, 2.61], [3.54, 3.33, 8.09], [8.59, 4.99, 9.6], [3.85, 9.66, 4.97], [1.99, 1.24, 7.34], [10.57, 1.24, 8.14], [6.0, 11.16, 5.46], [10.6, 10.37, 1.56], [8.65, 5.64, 1.01], [4.62, 1.68, 6.81], [9.61, 4.61, 3.13], [5.88, 5.7, 5.2], [0.97, 7.98, 11.18], [5.66, 2.81, 4.78], [0.78, 5.56, 10.36], [0.64, 3.34, 7.18], [0.17, 10.15, 7.32], [10.28, 4.83, 5.65], [5.92, 8.34, 5.54], [3.89, 0.85, 4.35], [3.63, 4.72, 3.62], [2.67, 2.28, 2.61], [1.22, 2.31, 9.56], [7.0, 3.86, 11.2], [9.62, 0.22, 5.86], [7.65, 9.08, 10.02], [10.53, 5.3, 8.15], [8.41, 2.5, 6.6], [4.84, 8.33, 9.51], [3.12, 1.29, 0.23], [1.42, 5.72, 6.43], [1.6, 3.44, 0.61], [0.87, 4.12, 3.83], [5.71, 0.01, 0.21], [1.97, 10.32, 3.19], [9.94, 6.86, 10.22], [2.78, 3.03, 5.49], [0.02, 6.12, 1.62], [4.94, 9.94, 7.46], [1.85, 6.91, 3.95], [4.31, 3.53, 0.85], [7.06, 10.72, 2.44], [6.67, 6.53, 10.89], [1.17, 8.24, 5.97], [5.35, 1.73, 9.4], [3.56, 10.63, 9.7], [6.42, 2.01, 2.1], [3.62, 6.98, 5.95]], "Si": [[2.99, 2.67, 1.09], [9.91, 0.43, 0.91], [8.96, 1.67, 5.36], [10.34, 5.28, 9.8], [1.18, 6.37, 0.5], [11.03, 8.01, 10.0], [10.57, 3.96, 4.24], [7.57, 1.06, 2.65], [3.05, 2.38, 6.85], [10.09, 11.11, 7.36], [9.74, 5.94, 2.2], [5.2, 9.79, 5.88], [7.69, 5.29, 10.94], [5.07, 2.76, 8.22], [8.85, 10.06, 9.82], [0.16, 4.84, 6.87], [5.17, 1.35, 5.21], [4.02, 9.44, 8.71], [3.45, 10.62, 3.69], [4.98, 7.07, 5.06], [0.47, 2.78, 10.91], [2.05, 6.92, 5.54], [1.12, 8.86, 7.48], [0.76, 2.01, 8.08], [5.78, 10.3, 1.5]], "Sr": [[11.17, 8.9, 3.46], [1.77, 10.53, 0.73], [6.89, 7.05, 2.4], [7.86, 4.85, 6.76], [8.02, 2.37, 9.42]]}}, "density": {"method": "The volume that VASP's r²SCAN+rVV10 gave after the learned potential's quench.", "known_error": "It was 4% from the measured density (root mean square) in 45 oxide glasses and dense films.", "g_per_cm3": 2.74}, "thermal_conductivity": {"method": "Calculated by the harmonic theory of Allen and Feldman, in r²SCAN+rVV10 without spin, by our plane-wave PAW DFT code. That relaxed the cell's atoms again at its volume, to 0.003 eV/Å, and found its force constants by perturbation theory, at 500 eV and Γ. They were interpolated to 4×4×4 wavevectors, with the long-ranged forces of the Born charges. A mode's diffusivity sums its couplings to the others by the heat flux, and we gave that sum's delta function a Gaussian's standard deviation of 1.4 meV, which is four spacings of the lower half of the modes. The modes have Bose–Einstein statistics, and the structure is frozen at every temperature. Anharmonicity, the long free paths of sound waves, any electrons' heat and a film's interfaces are left out.", "known_error": "It usually reads low, and it failed its check on films. For about 55 bulk oxide glasses at room temperature, it gave a median 0.8 of the measured value, and 0.65 to 1.1 for eight in ten. About a quarter of those were measured as diffusivities, which we multiplied by our own heat capacities. For 19 oxide and nitride films the median was 0.8 too, but that range was 0.5 to 1.6, and it predicted the changes between one laboratory's films no better than assuming none. In–Zn and In–Ga–Zn oxides read 0.45 to 0.75, and no oxide of Hf or Zr could be checked. Other temperatures are nearly unchecked, and the cold values can be much lower still, as Si₃N₄'s was at 100 K.", "at_300_k_w_per_m_k": 0.849, "along_x_y_and_z_at_300_k_w_per_m_k": [0.777, 0.798, 0.972], "by_temperature_w_per_m_k": {"100 K": 0.419, "150 K": 0.584, "200 K": 0.7, "250 K": 0.785, "300 K": 0.849, "400 K": 0.936, "500 K": 0.989, "600 K": 1.02}}, "dielectric_response": {"method": "Perturbation theory in r²SCAN+rVV10 by our DFT code, on a shifted 2×2×2 mesh, with the ions' part from the harmonic modes at Γ. One soft mode can dominate that part in a cell.", "known_error": "These weren't themselves checked against measurements. In 356 oxide cells both constants were a median 2% above those of a method in VASP, whose static constant erred by about 25% against measured oxides. That one was 1.6 to 1.8 times too high for five of nine films with much La or Zr, and only 0.4 to 0.6 of the four highest measured constants, those of Nb₂O₅, SrTa₂O₆, LaLuO₃ and a bismuth borate.", "electronic_dielectric_constant": 2.37, "static_dielectric_constant": 6.0, "mean_born_charges_e": {"Al": 2.66, "O": -1.67, "Si": 3.16, "Sr": 2.42}}, "run_times": ["r²SCAN+rVV10 relaxation, perturbation theory with a field and Allen–Feldman sums in our DFT code (100 atoms): 475 s on 16 vCPUs (AMD EPYC)."]}